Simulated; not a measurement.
{"material": "amorphous C₆₀H₄₀ at 2.391 g/cm³", "family": "covalent amorphous films", "design": {"base": "C", "second": "H", "second_percent": 40, "third": null, "third_percent": 0, "fourth": null, "fourth_percent": 0, "packing": 95}, "nominal_atomic_percent": {"C": 60.0, "H": 40.0}, "method": "One cell of this glass, which learned potentials quenched from the melt and DFT then relaxed. One cell's values scatter about the glass's. Springs hindered gas molecules from forming while it was hot, and where there is Si they also hinder any O from bonding to C or H. The density is an input. So fast a quench leaves far more dangling bonds than a real film has, and the composition may really crystallise or unmix. VASP then calculated the cells in r²SCAN+rVV10 at one k-point, without spin. A cell counts as relaxed if no force is over 0.15 eV/Å. A learned potential proposes how the ions follow a strain or a field, and directions in which it slides are pinned. That can leave one cell's modulus a fifth too high. The moduli are Voigt's averages, an upper bound. Neighbours are counted within 0.4 Å of the sum of their covalent radii but not across four-membered rings, and their means are over the atoms other than hydrogen. The mean bond length averages each kind of bond's median, and leaves out bonds to hydrogen. The formation energy is from the elements' crystals and molecules, whose runs had their own cutoff and k-meshes, with no correction. The electrons' responses are plain r²SCAN's. The spectrum is of independent electrons on a finer mesh, with the empty bands raised by HSE06's shift. The index is at 633 nm, from ε∞ in a finite field, with that spectrum's dispersion. A defect's absorption can pull a cell's index below √ε∞.", "check_against_measurements": {"summary": "Against measurements on deposited films, at their measured densities, this method's mean error, and its root-mean-square error in a change, were: Young's modulus 15% high and 31% (9 cases, and 4 with no value); index 31% high and 76% (10 cases, and 7 with no value); dielectric constant κ 4% low and 23% (13 cases, and 1 with no value). Over amorphous materials of all sorts, they were 1% high and 2% for 50 bond lengths, and 1% high and 13% for 53 coordination numbers. The index did no better than predicting no change. No formation energy or thermal conductivity was compared.", "properties": {"Young's modulus": {"bar": "missed, with an error in a change of 31%, against a bar of 22% and 143% for predicting no change", "least_change_taken_as_resolved": "37%"}, "dielectric constant κ": {"bar": "missed, with an error in a change of 23%, against a bar of 15% and 40% for predicting no change", "least_change_taken_as_resolved": "27%"}, "mean bond length": {"bar": "missed, with an error in a change of 2.7% among films, against a bar of 2% and 22% for predicting no change", "least_change_taken_as_resolved": "4%"}, "mean coordination number": {"bar": "missed, with an error in a change of 13% (15% among films), against a bar of 10% and 69% for predicting no change", "least_change_taken_as_resolved": "17%"}}, "failed": {"refractive index": "an error in a change of 76%, against a bar of 3.5% and 18% for predicting no change"}}, "atoms_in_the_cell": {"C": 84, "H": 56}, "density_g_per_cm3": 2.391, "youngs_modulus_gpa": 325.607, "mean_coordination": 3.619, "mean_bond_length_angstrom": 1.488, "formation_energy_ev_per_atom": 0.253, "pressure_gpa": 25.982, "bulk_modulus_gpa": 239.908, "shear_modulus_gpa": 127.81, "failures": [], "structure_from_the_learned_potential": {"cubic_cell_side_angstrom": 9.045, "positions_angstrom": {"C": [[6.384, 6.742, 8.606], [3.006, 2.745, 1.781], [5.361, 0.162, 0.83], [4.5, 5.023, 3.858], [4.976, 6.995, 5.46], [6.594, 8.802, 2.951], [0.783, 2.106, 1.193], [2.384, 6.465, 1.148], [2.553, 3.988, 8.741], [6.137, 3.625, 2.374], [2.252, 1.633, 1.129], [6.232, 5.438, 8.009], [3.257, 1.421, 3.834], [8.914, 0.099, 1.905], [8.819, 2.101, 0.094], [2.71, 1.807, 7.62], [5.787, 4.461, 1.182], [0.318, 5.891, 4.2], [3.235, 3.216, 7.642], [3.44, 3.912, 3.877], [6.307, 5.247, 6.681], [9.0, 6.491, 1.477], [0.062, 1.466, 2.375], [5.992, 4.407, 3.763], [4.286, 5.839, 2.557], [2.962, 5.298, 1.96], [8.531, 6.54, 5.163], [6.533, 3.918, 6.203], [1.183, 7.19, 1.523], [7.702, 2.834, 0.472], [6.643, 8.013, 7.841], [3.478, 5.289, 6.397], [0.39, 4.703, 6.954], [5.814, 1.165, 5.484], [2.247, 4.783, 3.236], [4.991, 7.872, 1.366], [6.12, 4.348, 8.908], [8.747, 6.977, 6.53], [8.039, 8.199, 7.06], [7.224, 6.353, 4.838], [6.205, 6.325, 5.759], [4.455, 1.132, 0.054], [8.408, 4.918, 3.516], [8.032, 2.05, 6.818], [2.934, 8.677, 6.385], [8.09, 1.79, 5.474], [6.81, 2.086, 4.762], [0.108, 1.007, 4.872], [4.377, 7.374, 2.679], [5.977, 0.806, 2.056], [7.875, 7.009, 1.979], [5.207, 6.718, 0.509], [7.525, 3.485, 1.79], [1.167, 8.508, 1.71], [6.843, 3.231, 8.503], [0.101, 0.019, 7.727], [8.803, 1.464, 7.878], [2.94, 1.148, 8.929], [1.681, 5.86, 4.068], [2.635, 6.648, 4.787], [2.299, 7.818, 5.373], [0.018, 5.104, 1.06], [3.169, 4.02, 1.056], [3.202, 7.913, 7.631], [5.477, 5.749, 1.6], [0.821, 1.527, 3.628], [7.988, 8.296, 2.655], [7.065, 3.008, 7.184], [3.414, 2.675, 3.038], [0.388, 6.14, 7.306], [6.414, 3.514, 4.916], [2.88, 3.944, 6.366], [5.804, 7.616, 2.664], [8.47, 4.36, 2.175], [3.949, 5.956, 5.081], [2.278, 0.369, 1.956], [2.065, 0.712, 3.375], [1.385, 3.917, 6.146], [3.022, 0.994, 6.389], [7.006, 5.548, 3.626], [6.608, 6.398, 2.431], [6.566, 9.031, 8.934], [2.963, 1.871, 5.201], [3.527, 3.241, 5.268]], "H": [[8.152, 1.931, 2.531], [4.247, 4.044, 0.841], [2.441, 4.982, 8.351], [1.028, 2.914, 6.31], [2.286, 7.748, 8.183], [1.614, 1.907, 7.554], [3.95, 8.367, 8.247], [5.128, 7.728, 4.693], [8.531, 4.572, 6.376], [4.278, 5.284, 7.123], [0.963, 8.922, 7.085], [5.501, 1.611, 6.42], [3.685, 7.937, 3.27], [6.281, 0.227, 5.738], [1.916, 2.119, 5.162], [1.988, 8.827, 3.904], [4.344, 6.382, 8.994], [5.189, 1.284, 2.608], [5.868, 8.207, 7.121], [7.27, 6.665, 0.179], [8.507, 0.238, 0.918], [0.41, 8.63, 8.67], [1.198, 4.094, 5.106], [1.068, 2.574, 3.79], [6.677, 1.533, 1.708], [8.465, 8.04, 3.599], [7.738, 8.744, 6.181], [6.778, 0.963, 8.543], [4.321, 3.235, 7.748], [7.366, 8.729, 0.525], [1.276, 8.082, 5.185], [4.629, 7.536, 6.316], [2.687, 5.914, 6.771], [0.853, 0.853, 5.638], [4.95, 0.937, 4.912], [2.536, 0.166, 8.856], [4.59, 3.206, 5.47], [6.559, 0.02, 3.988], [3.564, 6.94, 7.424], [8.445, 4.93, 0.185], [4.085, 0.732, 3.734], [4.827, 1.092, 8.079], [1.454, 4.109, 2.95], [8.36, 4.072, 4.218], [8.785, 0.008, 4.646], [0.195, 4.15, 7.861], [1.552, 3.589, 8.784], [3.235, 8.955, 1.821], [2.217, 6.143, 0.137], [4.758, 2.122, 0.389], [0.591, 6.449, 8.316], [5.535, 2.752, 2.436], [6.891, 1.838, 3.725], [1.02, 4.839, 0.797], [0.862, 3.147, 1.467], [3.135, 7.214, 1.047]]}}, "structure_relaxed_by_dft": {"cubic_cell_side_angstrom": 9.045, "positions_angstrom": {"C": [[6.355, 6.76, 8.606], [2.998, 2.728, 1.781], [5.352, 0.181, 0.845], [4.499, 5.018, 3.86], [4.967, 7.003, 5.46], [6.594, 8.816, 2.948], [0.788, 2.115, 1.201], [2.376, 6.448, 1.149], [2.596, 3.986, 8.733], [6.142, 3.637, 2.382], [2.247, 1.625, 1.122], [6.199, 5.449, 8.016], [3.244, 1.391, 3.835], [8.9, 0.104, 1.874], [8.823, 2.123, 0.098], [2.741, 1.811, 7.612], [5.797, 4.469, 1.184], [0.317, 5.894, 4.207], [3.278, 3.217, 7.629], [3.436, 3.901, 3.869], [6.327, 5.28, 6.69], [8.987, 6.481, 1.456], [0.059, 1.46, 2.369], [5.987, 4.425, 3.762], [4.276, 5.841, 2.559], [2.954, 5.288, 1.969], [8.519, 6.526, 5.192], [6.574, 3.959, 6.193], [1.178, 7.183, 1.516], [7.707, 2.854, 0.473], [6.627, 8.039, 7.842], [3.478, 5.29, 6.389], [0.406, 4.699, 6.958], [5.816, 1.196, 5.478], [2.239, 4.768, 3.24], [4.978, 7.882, 1.379], [6.11, 4.358, 8.909], [8.749, 6.981, 6.561], [8.049, 8.211, 7.089], [7.223, 6.348, 4.842], [6.212, 6.354, 5.779], [4.459, 1.144, 0.049], [8.413, 4.924, 3.523], [8.035, 2.05, 6.833], [2.943, 8.668, 6.385], [8.104, 1.799, 5.475], [6.826, 2.112, 4.764], [0.093, 0.976, 4.872], [4.361, 7.375, 2.69], [5.962, 0.826, 2.071], [7.868, 7.003, 1.955], [5.186, 6.731, 0.512], [7.533, 3.476, 1.808], [1.161, 8.501, 1.679], [6.839, 3.24, 8.499], [0.119, 0.016, 7.748], [8.792, 1.465, 7.893], [2.947, 1.15, 8.923], [1.675, 5.86, 4.068], [2.641, 6.642, 4.774], [2.321, 7.818, 5.363], [0.027, 5.089, 1.052], [3.176, 4.005, 1.068], [3.2, 7.897, 7.642], [5.467, 5.757, 1.602], [0.806, 1.5, 3.629], [7.983, 8.303, 2.626], [7.081, 3.029, 7.182], [3.421, 2.648, 3.034], [0.391, 6.137, 7.335], [6.423, 3.544, 4.915], [2.89, 3.936, 6.36], [5.792, 7.63, 2.661], [8.488, 4.354, 2.179], [3.952, 5.948, 5.076], [2.272, 0.361, 1.938], [2.054, 0.684, 3.365], [1.394, 3.9, 6.156], [3.033, 0.985, 6.389], [6.998, 5.566, 3.626], [6.595, 6.402, 2.422], [6.554, 0.002, 8.951], [2.95, 1.857, 5.199], [3.522, 3.23, 5.258]], "H": [[8.159, 1.953, 2.512], [4.259, 4.01, 0.879], [2.523, 4.995, 8.362], [1.046, 2.895, 6.341], [2.281, 7.709, 8.188], [1.65, 1.928, 7.53], [3.947, 8.349, 8.261], [5.114, 7.74, 4.692], [8.551, 4.583, 6.366], [4.278, 5.289, 7.118], [0.985, 8.93, 7.112], [5.532, 1.641, 6.427], [3.655, 7.924, 3.281], [6.256, 0.235, 5.705], [1.905, 2.099, 5.168], [1.971, 8.787, 3.88], [4.312, 6.4, 9.007], [5.171, 1.292, 2.633], [5.87, 8.263, 7.105], [7.257, 6.677, 0.165], [8.51, 0.264, 0.884], [0.425, 8.62, 8.69], [1.19, 4.051, 5.108], [1.054, 2.546, 3.805], [6.658, 1.562, 1.729], [8.461, 8.036, 3.57], [7.76, 8.771, 6.213], [6.773, 0.987, 8.58], [4.368, 3.237, 7.706], [7.347, 8.722, 0.538], [1.289, 8.079, 5.191], [4.605, 7.542, 6.308], [2.675, 5.906, 6.759], [0.841, 0.804, 5.634], [4.94, 1.009, 4.907], [2.539, 0.17, 8.833], [4.588, 3.183, 5.452], [6.574, 0.036, 3.988], [3.59, 6.935, 7.428], [8.463, 4.913, 0.172], [4.073, 0.695, 3.749], [4.824, 1.079, 8.068], [1.438, 4.096, 2.961], [8.377, 4.077, 4.228], [8.751, 9.018, 4.655], [0.205, 4.14, 7.864], [1.585, 3.605, 8.746], [3.225, 8.937, 1.807], [2.197, 6.118, 0.139], [4.764, 2.144, 0.359], [0.559, 6.429, 8.359], [5.516, 2.776, 2.455], [6.906, 1.864, 3.723], [1.037, 4.844, 0.794], [0.875, 3.158, 1.466], [3.121, 7.203, 1.042]]}}, "run_times": ["melt and quenches on learned NEPs in LAMMPS, and an anneal on PET-MAD-S 1.6, 6 runs (140 atoms): 7,006 to 9,733 s each on 4 vCPUs (AMD EPYC).", "r²SCAN+rVV10 relaxation in VASP, 6 runs (140 atoms): 397 to 956 s each on 16 vCPUs (AMD EPYC, Intel Xeon).", "r²SCAN response to a field in VASP (140 atoms): 949 s on 16 vCPUs (AMD EPYC).", "r²SCAN+rVV10 force constants in VASP (140 atoms): 377 s on 16 vCPUs (AMD EPYC).", "r²SCAN+rVV10 elastic constants in VASP, 6 runs (140 atoms): 523 to 1,355 s each on 16 vCPUs (AMD EPYC, Intel Xeon).", "HSE06 levels in VASP, 4 runs (140 atoms): 63 to 524 s each on 16 vCPUs (AMD EPYC, Intel Xeon).", "r²SCAN optical spectrum in VASP, 4 runs (140 atoms): 354 to 544 s each on 16 vCPUs (AMD EPYC).", "r²SCAN response to a field in VASP, with no result, 3 runs: 41 to 69 s each on 16 vCPUs (AMD EPYC, Intel Xeon)."]}